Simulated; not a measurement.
{"formula": "UCoGe", "space_group": "P6_3/mmc", "property": "relaxed structure and formation energy", "method": {"name": "r²SCAN", "program": "dft", "known_error": "On compounds of Pa to Cm in our tests, with or without rVV10, it missed over 50 measured formation enthalpies by 0.07 to 0.08 eV per atom and 147 volumes by 2.2% on average. Its competing phases and elements may have used any of our builds. Put on one zero, their energies agreed within 0.13 meV per atom in nine of ten, but about one magnetic run in fifty ended in another state."}, "notes": ["A learned potential took the relaxation's first steps, and DFT finished it. No distortion of lower symmetry was looked for, except any that an order of spins or orbitals brings, so the crystal may be unstable against one.", "The values with spin–orbit coupling rest on a further run, with no atom moved and the spins started along c. All the others leave it out. With Pa to Cm we haven't tested the coupling's effect on the formation energy against measurement, and it can differ much between functionals and between programs.", "The hull is built from a list of measured and predicted phases of these elements, in the same method. Most of those were relaxed by a learned potential and then loosely by DFT, which in a few left the potential's cell as it was.", "In our tests the cohesive energies of 22 transition metals missed by 0.4 eV per atom on average, and a compound carries its elements' errors in proportion.", "In our tests the cohesive energies of Th to Cm missed by up to 1 eV per atom.", "The states at the Fermi level are averaged over about 0.1 eV.", "A real form can lie above another if it is made at high pressure or temperature. DFT can also misrank two forms, as r²SCAN puts rutile above anatase, and hcp Co above bcc.", "r²SCAN puts the magnetic metals Cr, Fe and Co too low in energy beside many of their compounds, so one that has been made can seem unstable, most of all where that element is among its competing phases. In our tests, the formation energies of CoSb, Co₂P, Zr₂Co, HfCo₂, FeGe, FeSi and Cr₃Si lay about 0.1 to 0.2 eV per atom above measured ones, but those of Pt's alloys with Cr or Fe (CrPt₃, FePt, FePt₃ and Fe₃Pt) lay about as far below.", "A partly filled 5f shell has several states in r²SCAN, and a calculation can end in one that is up to 0.1 eV per atom above the lowest, with another gap and another ranking of the magnetic orders. In our tests, r²SCAN's volumes for metals with moments on uranium ran from 4% too small to 7% too large.", "The moments on uranium are the spins alone, without the orbital moment, which opposes the spin and is usually as large or larger. The real moments on uranium, and their order, may be quite different, and in many such metals they vanish.", "Uranium has no stable isotope, so this crystal is radioactive.", "DFT can miss strong correlation in the 5f bands of uranium, so the real states at the Fermi level may be quite different.", "r²SCAN can give a metal moments that are too large, or that the real one lacks, and can choose the wrong order."], "structure": {"cell": {"a": 4.222, "c": 6.988}, "sites": [["U", "2a", 0, 0, 0], ["Co", "2c", "1/3", "2/3", 0.25], ["Ge", "2d", "1/3", "2/3", 0.75]], "relaxed_in": "r²SCAN", "before_relaxation": {"source": "a calculated one from the Materials Project", "left_out_as_compressed": true, "compared_with": "the relaxed cell, which is over 3% larger"}}, "values": {"formation_energy_eV_per_atom": -0.392, "energy_above_hull_meV_per_atom": 12, "cohesive_energy_eV_per_atom": 5.08, "band_gap_eV": 0.0, "states_at_fermi_level_per_eV_per_atom": 0.47, "unenhanced_sommerfeld_coefficient_mJ_per_K2_per_mol_of_atoms": 1.11, "density_g_per_cm3": 11.38, "volume_Å3_per_atom": 17.98, "magnetic_order": "ferrimagnetic", "kind_of_order_is_decided_in_this_method": true, "net_moment_μB_per_formula_unit": 1.01, "formation_energy_with_spin_orbit_eV_per_atom": -0.414, "band_gap_with_spin_orbit_eV": 0.0, "states_at_fermi_level_with_spin_orbit_per_eV_per_atom": 0.55, "dimensions_of_bonding": 3, "is_polar": false, "nearest_neighbours_Å": {"Co–Ge": 2.44, "U–Co": 3.0}, "neighbours": {"U": "6 Co at 3.00 Å, 6 Ge at 3.00 Å and 2 U at 3.49 Å", "Co": "3 Ge at 2.44 Å and 6 U at 3.00 Å", "Ge": "3 Co at 2.44 Å and 6 U at 3.00 Å"}, "lowest_mixture_of_other_formulas": [{"formula": "UCo2Ge2", "space_group": "I4/mmm", "share_of_atoms": 0.417, "formation_energy_eV_per_atom": -0.407, "structure_is_from": "the Materials Project"}, {"formula": "U2Co3Ge", "space_group": "P6_3/mmc", "share_of_atoms": 0.333, "formation_energy_eV_per_atom": -0.268, "structure_is_from": "the Materials Project"}, {"formula": "U5Ge4", "space_group": "P6_3/mcm", "share_of_atoms": 0.25, "formation_energy_eV_per_atom": -0.385, "structure_is_from": "the Materials Project"}], "energy_above_that_mixture_meV_per_atom": -37}, "measured": ["Measured on UCoGe (Pnma): Sommerfeld coefficient 18.3 mJ/(K²·mol of atoms).", "Measured on UCoGe (TiNiSi type, Pnma): Sommerfeld coefficient 19 mJ/(K²·mol of atoms).", "Measured on UCoGe (orthorhombic): band gap 0 eV (a metal, no gap).", "Measured on UCoGe (orthorhombic TiNiSi-type, Pnma): saturation moment per atom 0.02333 μB (2 K, magnetization).", "Measured on UCoGe (orthorhombic TiNiSi type, Pnma): saturation moment per atom 0.016 μB (single crystal, 0 K, magnetization versus temperature)."], "notes_on_the_results": {"notes": ["The formation energy is relative to α-U, ferromagnetic fcc Co (lower in r²SCAN than its usual form) and diamond Ge.", "The crystal lies 12 meV per atom above another structure of this formula, one from the Materials Project in space group Pnma. That structure has a formation energy of −0.404 eV per atom and 17.6 Å³ per atom, and is listed with 12 atoms in its primitive cell. On its own mesh of k-points, that structure's gap is zero in r²SCAN. The Materials Project or the COD lists a sample in that space group.", "The relaxed crystal is itself among the listed phases, one from the Materials Project, and the Materials Project or the COD lists a sample in its space group."]}, "run_times": {"relaxation_and_ground_state": ["The learned potential PET-OMat, first guess at the structure, which DFT may not use (6 atoms): 8 s on 4 vCPUs (AMD EPYC).", "r²SCAN single point (6 atoms, 144 k-points, spin-polarised): 43 s on 4 vCPUs (AMD EPYC).", "r²SCAN relaxation, 2 runs (spin-polarised): 46 s (6 atoms, 486 k-points, 6 steps) and 3.1 min (12 atoms, 200 k-points, 7 steps) on 16 vCPUs.", "r²SCAN single point, 7 runs (6 atoms): from 10 s (600 k-points, light settings) to 27 s (1,008 k-points, spin-polarised) on 4 vCPUs (AMD EPYC), summing to 2.3 min.", "r²SCAN single point, 4 runs (12 atoms, spin-polarised): from 12 s to 20 s (both of those: 300 k-points, light settings) on 16 vCPUs (AMD EPYC), summing to 66 s.", "r²SCAN single point with band energies (6 atoms, 1,008 k-points, bands at 188 k-points, spin-polarised): 12 s on 16 vCPUs (AMD EPYC).", "r²SCAN single point with band energies (6 atoms, 1,008 k-points, bands at 16 k-points, spin-polarised): 24 s on 4 vCPUs (AMD EPYC).", "r²SCAN single point with density of states (6 atoms, 245 k-points, 1,960-point k-mesh for the density of states, spin-polarised): 20 s on 4 vCPUs (AMD EPYC).", "r²SCAN+SOC single point with density of states (6 atoms, 245 k-points, 1,960-point k-mesh for the density of states): 20 s on 16 vCPUs (AMD EPYC).", "Together these used 1.7 vCPU-hours."]}}